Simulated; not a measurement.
{"formula": "Ga2O3", "space_group": "C2/m", "property": "relaxed structure and ground state", "method": {"name": "HSEsol", "program": "dft", "in_general": "The crystal is relaxed with density functional theory in a plane-wave PAW code, using HSEsol, a hybrid of PBEsol with a quarter of exact exchange at short range, with spin. DFT starts from a learned potential's guess (PET-MAD or PET-OMat) where that lies near the starting structure, and from the starting structure too where the guess goes far. A few collinear magnetic orders are tried wherever a moment survives, and the relaxation keeps the starting symmetry unless such an order lowers it. All this is at 0 K, for perfectly ordered crystals, without zero-point energy, spin–orbit coupling, a Hubbard U or long-range dispersion forces. Here r²SCAN relaxes each crystal first and searches its magnetic orders. HSEsol then relaxes it again on a coarser k-mesh, and its energy is corrected to the usual mesh by the change that r²SCAN shows between the two. In HSE06, where we tested it, that leaves an error of about 2 meV per atom in an insulator, and up to 20 in a metal. Where both functionals give a crystal no moments and a gap of over 0.15 eV, and r²SCAN shows that the coarser mesh displaces its structure, that is corrected in the same way.", "caveats": ["HSEsol keeps HSE06's screening length, which HSE06's authors chose partly by its agreement with 13 solids' measured band gaps, and this crystal may have been among them."]}, "structure": {"cell": {"a": 12.163, "b": 3.018, "c": 5.762, "beta": 103.82}, "sites": [["Ga", "4i", 0.0905, 0, 0.2946], ["Ga", "4i", 0.3412, 0, 0.1853], ["O", "4i", 0.1641, 0, 0.6093], ["O", "4i", 0.1734, 0, 0.0634], ["O", "4i", 0.4963, 0, 0.7565]], "relaxed_in": "HSEsol", "starting_structure": "a measured one from the Crystallography Open Database", "before_relaxation": {"space_group": "C2/m", "cell": {"a": 12.214, "b": 3.037, "c": 5.798, "beta": 103.83}, "sites": [["Ga", "4i", 0.0905, 0, 0.2946], ["Ga", "4i", 0.3413, 0, 0.186], ["O", "4i", 0.1645, 0, 0.6098], ["O", "4i", 0.1733, 0, 0.0632], ["O", "4i", 0.4959, 0, 0.7566]]}}, "values": {"volume_Å3_per_atom": 10.27, "density_g_per_cm3": 6.06, "formation_energy_eV_per_atom": -2.05, "band_gap_eV": 4.29, "least_direct_gap_eV": 4.29, "magnetic_order": "none"}, "measured": ["Measured at 273 K: a = 12.214 Å, b = 3.037 Å, c = 5.798 Å and β = 103.83° (Åhman et al., Acta Crystallographica C, 1996; COD 2004987). The relaxed volume is 1.6% smaller. In the measured cell, the relaxed fractional coordinates put every atom within 0.01 Å of its measured place."], "notes_on_the_results": {"notes": ["Relaxed Ga₂O₃: space group C2/m, 10 atoms in the primitive cell, 10.27 Å³ per atom, 6.06 g/cm³", "Neighbours: Ga1 has 4 O (3 at 1.82 and 1 at 1.85 Å) [GaO₄ tetrahedron, angles 106 to 120°]. Ga2 has 6 O at 1.92 to 2.06 Å [GaO₆ octahedron, angles 81 to 103°]. O1 has 3 Ga (1 at 1.82 and 2 at 1.93 Å). O2 has 4 Ga (1 at 1.85, 1 at 1.99 and 2 at 2.06 Å). O3 has 3 Ga (2 at 1.82 and 1 at 1.92 Å). The shortest Ga–Ga distance is 3.02 Å.", "Formation energy: −2.050 eV per atom, from α-Ga (space group Cmce) and O₂ molecules.", "Magnetism: no moments.", "r²SCAN had relaxed the crystal to 10.50 Å³ per atom.", "Band gap (HSEsol): 4.29 eV, direct, at Γ. The valence bands are as high at a point near k = (1, 0.1, −0.5), to within 0.01 eV. On this structure r²SCAN's gap is 3.23 eV, and its least direct gap is 3.26 eV. Here k is in the reciprocal axes of the conventional cell."]}, "run_times": {"this_calculation": ["r²SCAN single point, 4 runs (10 atoms): from 7 s (36 k-points) to 32 s (392 k-points) on 4 vCPUs (Intel Xeon), summing to 62 s.", "r²SCAN relaxation (10 atoms, 96 k-points, 6 steps): 18 s on 4 vCPUs (Intel Xeon).", "HSEsol relaxation (10 atoms, 36 k-points, 5 steps): 66 s on 16 vCPUs (AMD EPYC).", "r²SCAN single point with band energies, 3 runs (10 atoms, 96 k-points): from 8 s (bands at 34 k-points) to 17 s (bands at 179 k-points) on 4 vCPUs (Intel Xeon), summing to 33 s.", "HSEsol single point with band energies (10 atoms, 72 k-points, bands at 2 k-points): 18 s on 16 vCPUs (AMD EPYC).", "Together these used 30 vCPU-minutes."]}}